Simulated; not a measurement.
{"formula": "PbCoOsO6", "space_group": "P312", "property": "magnetic ground state among collinear orders", "method": {"name": "r²SCAN+U (U = 2.3 eV on Co)", "program": "dft", "known_error": "On oxides and halides with a U in our tests, it told rightly whether a magnet has a net moment or is an antiferromagnet in 158 of 184, missed measured ordered moments by 0.3 μB on average, and gave an order to 10 of 11 that really have none. Its competing phases and elements may have used any of our builds. Put on one zero, their energies agreed within 0.13 meV per atom in nine of ten, but about one magnetic run in fifty ended in another state."}, "notes": ["The moments are spins alone, and a site's is that within a sphere whose radius is about 0.4 of its atom's shortest bond. That holds only a third to three quarters of a 4d or 5d ion's spin.", "The values with spin–orbit coupling rest on a further run, with no atom moved and the spins started along c. All the others leave it out.", "The ground state's two gaps alone don't show whether spin–orbit coupling has inverted the bands.", "With spin–orbit coupling a gap in r²SCAN+U is usually too narrow, unless the bands are inverted, so it needn't be nearer the real one than the gap without.", "The magnetic orders were compared without spin–orbit coupling, which is strong on Os, and can change which is lowest."], "caution": "Some of these results are doubtful; see the notes after them.", "structure": {"cell": {"a": 5.066, "c": 5.149}, "sites": [["Pb", "1a", 0, 0, 0], ["Co", "1d", "1/3", "2/3", 0.5], ["Os", "1f", "2/3", "1/3", 0.5], ["O", "6l", 0.0003, 0.3871, 0.7032]], "relaxed_in": "r²SCAN+U (U = 2.3 eV on Co)", "starting_structure": "a calculated one from the Alexandria database"}, "values": {"magnetic_order": "antiferromagnetic", "kind_of_order_is_decided_in_this_method": true, "net_moment_μB_per_formula_unit": 0.0, "site_moments_μB": {"Os": [0.44, -0.44], "O": [0.04, -0.04]}, "with_spin_orbit": {"sizes_of_spin_moments_μB": {"Os": 0.41}}, "without_it_on_the_same_k_points": {"sizes_of_spin_moments_μB": {"Os": 0.45}}, "list_of_orders": [{"order": "the ground state's order (spins opposed in all of the Os–Os pairs at 5.15 Å)", "energy_meV_per_magnetic_atom": -7.9}, {"order": "parallel spins", "energy_meV_per_magnetic_atom": 0}, {"order": "no moments", "energy_meV_per_magnetic_atom": 188}, {"order": "spins opposed in all of the Co–Os pairs at 2.92 Å, all of the Os–Os pairs at 5.15 Å and all of the Co–Os pairs at 5.85 Å (1.7 μB on Co)", "energy_meV_per_magnetic_atom": 849}]}, "ground_state": {"method": "r²SCAN+U", "program": "dft", "energy_above_hull_meV_per_atom": 31}, "notes_on_the_results": {"notes": ["By their coarse meshes of k-points, the list's energies can be several meV off.", "Spins are parallel out to 5.07 Å, and opposed in all of the Os–Os pairs at 5.15 Å and in all at 7.22 Å. The spins form alternating (001) layers, 5.1 Å apart.", "This is the lowest state found from 17 collinear starts. The list's distances and energies, per Os, are from rougher runs with fewer k-points, on the structure relaxed from parallel spins. With the full k-points, and relaxed only where that promised a gain, this state lies 7.9 meV per Os below parallel spins. Relaxing this order promised next to no gain, so its structure is the one to which the parallel start relaxed. The list leaves out further states, from +765 up.", "A run that starts from free atoms' orbitals, with high parallel spins, ends instead in a metal with moments of 2.8 μB. That lies 120 meV per atom above the lowest state that a search of the orbitals finds, with both on a starting guess that a learned potential had relaxed and DFT hadn't.", "The crystal has moments on Os, which has no U, and in our tests on such compounds so narrow a gap in r²SCAN+U was typically a seventh of HSE06's."]}}